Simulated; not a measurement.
{"material": "amorphous Sn₃₇Ga₃₅In₂₈ oxide", "family": "amorphous oxide semiconductors", "design": {"base": "In", "second": "Sn", "second_percent": 37, "third": "Ga", "third_percent": 35, "fourth": null, "fourth_percent": 0}, "nominal_atomic_percent": {"Ga": 13.04, "In": 10.43, "O": 62.76, "Sn": 13.78}, "method": "The learned potential PET-MAD-S 1.6 cooled 6 melts of about 102 atoms (starting temperature 3400 to 4000 K) at 75 to 89 K/ps, with its pressure corrected to DFT's, to 45% of their starting temperature, and then to 300 K in a few ps. r²SCAN+rVV10 then relaxed each glass's atoms and volume at 0 K. Springs kept the hot anions from pairing. So fast a quench leaves more disorder than a real glass has, and the composition may really crystallise or unmix. VASP then calculated the cells in r²SCAN+rVV10 at one k-point, without spin. A cell counts as relaxed if no force is over 0.15 eV/Å. A learned potential proposes how the ions follow a strain or a field, and directions in which it slides are pinned. That can leave one cell's modulus a fifth too high. The moduli are Voigt's averages, an upper bound. Neighbours are counted within 1.32 times the cation's usual distance to its three nearest anions, and their means are over the cations. The mean bond length averages each kind of bond's median. The formation energy is from the elements' crystals and molecules, whose runs had their own cutoff and k-meshes, with no correction. The electrons' responses are plain r²SCAN's. ε∞ is from our DFT code, by perturbation theory on a 3×3×3 mesh, with the cells as VASP had relaxed them. The ions' part of κ is VASP's, with Born charges from a finite field at one k-point. The spectrum is VASP's, of independent electrons on a 3×3×3 mesh, with the empty bands raised by HSE06's shift. Tauc's line is fitted where α is 30,000 to 200,000 per cm, and no gap is given where it ends well below the cells' lowest transitions. The index is at 633 nm, from our DFT code's ε∞, with that spectrum's dispersion.", "check_against_measurements": {"summary": "Against measurements on dense films and bulk glasses of oxides and oxynitrides, this method's mean error, and its root-mean-square error in a change, were: density 1% low and 5% (45 cases); Young's modulus 18% low and 21% (29 cases); index 1% high and 3% (34 cases); dielectric constant κ 3% low and 37% (76 cases); Tauc gap 13% low and 23% (31 cases, and 1 with no value). Over amorphous materials of all sorts, they were 1% high and 2% for 50 bond lengths, and 1% high and 13% for 53 coordination numbers. No formation energy or thermal conductivity was compared. Those cases had ε∞ from VASP's finite field at one k-point, so the index and κ with our DFT code's ε∞ haven't been compared with measurements.", "properties": {"density": {"bar": "met", "least_change_taken_as_resolved": "12%"}, "Young's modulus": {"bar": "missed, with an error in a change of 21% (23% among films), against a bar of 11% and 64% for predicting no change", "least_change_taken_as_resolved": "26%"}, "refractive index": {"bar": "missed, with an error in a change of 4.1% among films, against a bar of 3.5% and 19% for predicting no change", "least_change_taken_as_resolved": "7%"}, "dielectric constant κ": {"bar": "missed, with an error in a change of 37% (45% among films), against a bar of 15% and 90% for predicting no change", "least_change_taken_as_resolved": "57%"}, "mean bond length": {"bar": "missed, with an error in a change of 2.7% among films, against a bar of 2% and 22% for predicting no change", "least_change_taken_as_resolved": "4%"}, "mean coordination number": {"bar": "missed, with an error in a change of 13% (15% among films), against a bar of 10% and 69% for predicting no change", "least_change_taken_as_resolved": "17%"}}}, "density_g_per_cm3": {"mean": 6.284, "standard_error": 0.044, "cells": 6}, "youngs_modulus_gpa": {"mean": 111.552, "standard_error": 5.048, "cells": 6}, "refractive_index": {"mean": 2.1, "standard_error": 0.013, "cells": 4}, "static_dielectric_constant": {"mean": 14.742, "standard_error": 0.361, "cells": 4}, "mean_coordination": {"mean": 5.386, "standard_error": 0.05, "cells": 6}, "mean_bond_length_angstrom": {"mean": 2.044, "standard_error": 0.005, "cells": 6}, "formation_energy_ev_per_atom": {"mean": -1.838, "standard_error": 0.003, "cells": 6}, "reuss_lower_bound_on_youngs_modulus_gpa": 88.326, "neighbours": {"Ga": {"O": {"number": 4.625, "median_distance_angstrom": 1.891}}, "In": {"O": {"number": 5.812, "median_distance_angstrom": 2.167}}, "O": {"Ga": {"number": 0.964, "median_distance_angstrom": 1.891}, "In": {"number": 0.969, "median_distance_angstrom": 2.167}, "Sn": {"number": 1.266, "median_distance_angstrom": 2.067}}, "Sn": {"O": {"number": 5.786, "median_distance_angstrom": 2.067}}}, "notes_on_the_results": {"remarks": ["HSE06's highest filled and lowest empty levels at Γ, which may be a defect's, lie 2.00, 2.52, 2.46, 2.43 eV apart in the cells. It puts the six levels on each side of the gap 1.11 eV further apart, on average, than r²SCAN does.", "No Tauc gap is given, since the fitted line ends below the cells' lowest transitions.", "The cells' own indices are 2.135, 2.088, 2.100, 2.077, and those cells' mean density is 6.331 g/cm³."]}, "run_times": ["melt and quench on the learned potential PET-MAD-S 1.6, 6 runs (102 atoms): 2,312 to 3,152 s each on 16 vCPUs (AMD EPYC, Intel Xeon).", "r²SCAN response to a field in our DFT code, 4 runs (102 atoms): 27 to 35 s each on one H100."]}